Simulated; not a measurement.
{"formula": "C8H14O12Sr2", "space_group": "P2_1/c", "property": "electronic permittivity and Born charges", "method": {"name": "HSE06 perturbation theory, with the ions held, on the structure from r²SCAN+rVV10", "program": "dft", "known_error": "In our tests of HSE06 on 19 crystals without moments, the electronic permittivity was typically 2% from the measured one, and at worst 35% too low, but no tested crystal was molecular or hydrogen-bonded."}, "notes": ["The indices and the reflectance, at normal incidence, hold well below the gap and above the vibrations, and the polarisability is by Clausius and Mossotti's relation. A single permittivity is a mean over directions, and the single index and the reflectance follow from the mean electronic permittivity. The principal indices are listed lowest first, and the birefringence is their spread.", "Tensors have x along a and y in the plane of a and b, and a Born tensor is that of the atom at its site's listed position, with a row for each direction of the field. An element's sites are numbered in the structure's order.", "The structure's stability wasn't tested in HSE06.", "The remaining notes are on the crystal's structure and ground state.", "The gap in r²SCAN+rVV10 is typically 20 to 30% too narrow, by our tests."], "values": {"electronic_permittivity": 2.44, "refractive_index": 1.56, "principal_refractive_indices": [1.54, 1.553, 1.593], "birefringence": 0.053, "reflectance_below_the_gap": 0.048, "electronic_polarisability_Å3_per_formula_unit": 26.1, "electronic_permittivity_tensor": [[2.48, 0, -0.06], [0, 2.37, 0], [-0.06, 0, 2.47]], "born_charges_e": [{"site": "Sr", "mean": 2.57, "tensor": [[2.74, 0.04, -0.04], [0.1, 2.44, 0.08], [-0.13, -0.03, 2.54]]}, {"site": "H1", "mean": 0.0, "tensor": [[-0.03, 0.07, 0.05], [0.07, -0.01, -0.02], [0.05, -0.04, 0.06]]}, {"site": "H2", "mean": 0.04, "tensor": [[0.05, -0.08, 0.01], [-0.09, 0.01, 0], [0, 0, 0.05]]}, {"site": "H3", "mean": 0.55, "tensor": [[0.38, 0.08, 0.06], [-0.05, 0.9, 0.16], [-0.01, 0.08, 0.38]]}, {"site": "H4", "mean": 0.07, "tensor": [[0.08, -0.05, -0.05], [-0.01, 0.05, -0.02], [-0.09, 0.02, 0.07]]}, {"site": "H5", "mean": 0.67, "tensor": [[1.17, -0.18, -0.41], [-0.23, 0.34, 0.12], [-0.23, 0.05, 0.48]]}, {"site": "H6", "mean": 0.57, "tensor": [[0.32, -0.11, -0.13], [-0.09, 0.77, 0.31], [-0.1, 0.3, 0.63]]}, {"site": "H7", "mean": 0.52, "tensor": [[0.28, -0.09, 0.04], [-0.15, 0.56, -0.21], [0.1, -0.22, 0.73]]}, {"site": "C1", "mean": 1.63, "tensor": [[1.56, -0.03, -1.19], [0.01, 1.96, -0.31], [-1.27, -0.29, 1.37]]}, {"site": "C2", "mean": -0.04, "tensor": [[0, 0.22, 0.05], [0.19, -0.22, 0], [0.06, -0.01, 0.09]]}, {"site": "C3", "mean": -0.12, "tensor": [[0.07, 0.05, -0.01], [0.11, 0.04, 0.03], [0.15, 0.07, -0.48]]}, {"site": "C4", "mean": 1.7, "tensor": [[2.47, -0.96, 0.34], [-1.01, 0.71, 0.13], [0.06, 0.12, 1.91]]}, {"site": "O1", "mean": -1.43, "tensor": [[-1.58, -0.33, 0.81], [-0.09, -1.24, -0.18], [0.9, 0.04, -1.46]]}, {"site": "O2", "mean": -1.46, "tensor": [[-1.28, 0.46, 0.58], [0.2, -1.86, -0.39], [0.56, -0.61, -1.23]]}, {"site": "O3", "mean": -1.19, "tensor": [[-1.35, 0, 0.08], [0.17, -1.16, -0.02], [0.01, 0.07, -1.06]]}, {"site": "O4", "mean": -1.53, "tensor": [[-1.96, 0.45, 0.46], [0.45, -1.29, -0.37], [0.32, -0.25, -1.34]]}, {"site": "O5", "mean": -1.07, "tensor": [[-0.81, 0.07, 0.1], [0, -1.22, -0.14], [-0.01, -0.18, -1.18]]}, {"site": "O6", "mean": -1.48, "tensor": [[-2.13, 0.43, -0.73], [0.52, -0.76, 0.15], [-0.36, 0.03, -1.56]]}]}, "structure": {"cell": {"a": 8.65, "b": 7.818, "c": 12.56, "beta": 127.55}, "sites": [["Sr", "4e", 0.1131, 0.0436, 0.3925], ["H", "4e", 0.0179, 0.573, 0.6196], ["H", "4e", 0.302, 0.6285, 0.609], ["H", "4e", 0.2901, 0.673, 0.3041], ["H", "4e", 0.3349, 0.0933, 0.1156], ["H", "4e", 0.3234, 0.5457, 0.2232], ["H", "4e", 0.3438, 0.1206, 0.8908], ["H", "4e", 0.4785, 0.2355, 0.5005], ["C", "4e", 0.0251, 0.1967, 0.0991], ["C", "4e", 0.0628, 0.016, 0.076], ["C", "4e", 0.2807, 0.5086, 0.6444], ["C", "4e", 0.4096, 0.5274, 0.7963], ["O", "4e", 0.015, 0.7208, 0.3208], ["O", "4e", 0.0305, 0.1835, 0.5342], ["O", "4e", 0.265, 0.5559, 0.2706], ["O", "4e", 0.3367, 0.5959, 0.848], ["O", "4e", 0.3481, 0.2161, 0.9427], ["O", "4e", 0.4145, 0.5179, 0.137]], "relaxed_in": "r²SCAN+rVV10", "starting_structure": "a measured one from the Crystallography Open Database"}, "ground_state": {"method": "r²SCAN+rVV10", "program": "dft", "energy_above_hull_meV_per_atom": 71, "magnetic_order": "none"}, "run_times": {"this_property": ["HSE06 single point (72 atoms, 4 k-points): 22 s on 16 vCPUs (AMD EPYC).", "HSE06 DFPT permittivity and Born charges with their ground state (72 atoms, 4 k-points, further k-points of its own for the field's response): 2.3 min on 16 vCPUs (AMD EPYC).", "Together these used 42 vCPU-minutes."]}}